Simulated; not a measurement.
{"formula": "Bi14CrO24", "space_group": "P1", "property": "effective masses", "method": {"name": "r²SCAN without spin–orbit coupling or phonons, as the bare bands' conductivity masses, averaged over each edge's carriers at 300 K", "program": "The DFT code and BoltzTraP2 26.3.1"}, "notes": ["A carrier's mass is the harmonic mean over directions.", "The distance to the next band is the least at one k-point, among the states within 0.1 eV of the edge.", "A density-of-states mass gives the effective density of states at 300 K, and can lie under the conductivity mass where a band isn't parabolic.", "Spin–orbit coupling on its heavy atoms can change the masses markedly.", "Values are capped at 50 mₑ. A heavier mass is only rough, and the interpolation's noise can make it far too light.", "Coordinates of k are in the reciprocal axes of the conventional cell."], "caution": "Some of these results are doubtful; see the notes after them.", "structure": {"cell": {"a": 8.727, "b": 8.737, "c": 10.512, "alpha": 65.93, "beta": 65.79, "gamma": 89.85}, "sites": [["Bi", "1a", 0, 0, 0], ["Bi", "1a", 0.0268, 0.4909, 0.6624], ["Bi", "1a", 0.1129, 0.9321, 0.3518], ["Bi", "1a", 0.1961, 0.4048, 0.9969], ["Bi", "1a", 0.2491, 0.8374, 0.661], ["Bi", "1a", 0.3343, 0.3363, 0.3271], ["Bi", "1a", 0.4037, 0.8053, 0.0042], ["Bi", "1a", 0.5312, 0.7465, 0.3216], ["Bi", "1a", 0.5959, 0.2126, 0.9999], ["Bi", "1a", 0.6745, 0.7091, 0.6698], ["Bi", "1a", 0.7403, 0.1459, 0.3266], ["Bi", "1a", 0.812, 0.6199, 0.9807], ["Bi", "1a", 0.8982, 0.0581, 0.6679], ["Bi", "1a", 0.9352, 0.5518, 0.3216], ["Cr", "1a", 0.4774, 0.3002, 0.6322], ["O", "1a", 0.0051, 0.8765, 0.8231], ["O", "1a", 0.0723, 0.5809, 0.8171], ["O", "1a", 0.0846, 0.3956, 0.422], ["O", "1a", 0.1341, 0.7665, 0.1738], ["O", "1a", 0.1591, 0.0324, 0.5104], ["O", "1a", 0.2269, 0.732, 0.508], ["O", "1a", 0.2751, 0.2239, 0.6929], ["O", "1a", 0.2875, 0.2719, 0.1718], ["O", "1a", 0.354, 0.6454, 0.9063], ["O", "1a", 0.4695, 0.9435, 0.1634], ["O", "1a", 0.4645, 0.6056, 0.1596], ["O", "1a", 0.4917, 0.4487, 0.6885], ["O", "1a", 0.5697, 0.3877, 0.4401], ["O", "1a", 0.581, 0.9039, 0.4208], ["O", "1a", 0.5753, 0.1469, 0.696], ["O", "1a", 0.6414, 0.2735, 0.1548], ["O", "1a", 0.7047, 0.8145, 0.8258], ["O", "1a", 0.7677, 0.5126, 0.8194], ["O", "1a", 0.7992, 0.7834, 0.1487], ["O", "1a", 0.8462, 0.1557, 0.9062], ["O", "1a", 0.8606, 0.9721, 0.5093], ["O", "1a", 0.9225, 0.6707, 0.5087], ["O", "1a", 0.9561, 0.0885, 0.18], ["O", "1a", 0.9805, 0.4598, 0.1453]], "relaxed_in": "r²SCAN", "starting_structure": "a calculated one from the Materials Project"}, "values": {"electron_mass_mₑ": 41, "electron_masses_by_direction_mₑ": {"at 7° from [01−1]": 28, "at 19° from b": 40, "at 6° from the normal to the bc plane": "over 50"}, "electron_density_of_states_mass_mₑ": 17, "effective_density_of_conduction_states_at_300_K_per_cm3": 1.8e+21, "conduction_bottom_at": "zone-boundary point k = (0.5, −0.5, 0)", "distance_to_the_next_conduction_band_eV": 0.01, "hole_mass_mₑ": 6.5, "hole_masses_by_direction_mₑ": {"at 8° from b": 5.3, "at 10° from a": 6.5, "at 8° from the normal to the ab plane": 8.4}, "hole_density_of_states_mass_mₑ": 8.3, "effective_density_of_valence_states_at_300_K_per_cm3": 6e+20, "valence_top_at": "near k = (0, 0.07, 0.25)", "distance_to_the_next_valence_band_eV": 0.0}, "ground_state": {"method": "r²SCAN", "program": "dft", "energy_above_hull_meV_per_atom": 0, "magnetic_order": "none"}, "notes_on_the_results": {"notes": ["Electrons, whose edge lies at the zone-boundary point k = (0.5, −0.5, 0): 27.9 mₑ at 7° from [01−1], 39.8 at 19° from b and 84 at 6° from the normal to the bc plane, with a harmonic mean of 41.2. Their density-of-states mass, with all bands and valleys, is 17.3 mₑ. At the edge's own wavevector, the next band lies 0.08 eV higher. Among the states within 0.1 eV of the edge, that vertical distance falls to about 0.01 eV.", "HSE06 puts the conduction bottom at zone-boundary point k = (0, 0.5, 0.5), so the electrons' masses may differ from these.", "The remaining notes are on the crystal's structure and ground state.", "Without spin–orbit coupling, a wide gap in r²SCAN of an oxide of Bi is typically within about 10% of the measured edge of absorption."], "on_the_method": {"known_error": "We have no test on bands as narrow as its electrons' and holes', whose masses depend strongly on the functional, and whose real carriers often hop as small polarons."}}, "run_times": {"this_property": ["r²SCAN single point with band energies, 6 runs (39 atoms, 3×3×3 k-mesh): from 20 s (bands at 1 k-point) to 4.4 min (bands at 320 k-points) on 16 vCPUs (AMD EPYC), summing to 14 min.", "BoltzTraP2, band interpolation and Boltzmann transport (39 atoms, 11 bands, 358 irreducible k-points): 5 s on 4 vCPUs (AMD EPYC).", "Together these used 3.8 vCPU-hours."]}}